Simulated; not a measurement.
{"formula": "TiGeSe3", "space_group": "Pnma", "property": "orbital make-up of the electronic states", "method": {"name": "r²SCAN+rVV10, with Löwdin's projections of the states", "program": "our DFT code", "known_error": "In our tests on 61 crystals, our DFT code and VASP agreed within 0.05 eV on a centre and 1 point on a share nine times in ten, but another choice of orbitals often changes a share by 10 to 60% of itself, and typically moves a centre by 0.1 eV, or by 0.3 for an early metal's d and 0.7 for a metal's p."}, "notes": ["Our DFT code projects the states on free atoms' orbitals, made orthogonal by Löwdin's method, and our own script averages over energy, so counts and shares are approximate.", "A shell's centre is the mean energy of the middle 80% of its filled states, over all its element's atoms, and its marks are the means around their 10% and 90% points. Its count includes its share of the bonds, so a formally empty shell has one too.", "Energies are from the valence-band top, and states are counted down to −17 eV. A shell may have gaps between its marks, so its centre is a mean and needn't be a level. Weight in a distant band can pull a mark far out, and the centre too.", "The shares of the highest filled and the lowest empty state are means over any states that are degenerate with them. Those within 0.3 eV can differ, since a flatter band nearby can outweigh that state.", "The rest of the states lies in shells that aren't named, such as most elements' outer s, or in no orbital, as between the atoms. Most metals' empty p shells aren't projected on, so their neighbours' counts and shares take in part of that weight.", "These states are calculated without spin–orbit coupling, which would split Se 4p."], "caution": "The crystal's structure or ground state is in some doubt; see the notes after the results.", "structure": {"cell": {"a": 9.39, "b": 3.619, "c": 13.958}, "sites": [["Ti", "4c", 0.1517, 0.25, 0.047], ["Ge", "4c", 0.0739, 0.25, 0.6571], ["Se", "4c", 0.0171, 0.25, 0.8898], ["Se", "4c", 0.1764, 0.25, 0.4872], ["Se", "4c", 0.2615, 0.25, 0.2154]], "relaxed_in": "r²SCAN+rVV10", "starting_structure": "a calculated one from the Alexandria database"}, "values": {"filled_shells": {"Ti 3d": {"electrons_per_atom": 2.6, "centre_eV": -2.94, "lower_mark_eV": null, "upper_mark_eV": -1.2}, "Ge 4s": {"electrons_per_atom": 1.8, "centre_eV": -7.01, "lower_mark_eV": -11.8, "upper_mark_eV": -1.4}, "Ge 4p": {"electrons_per_atom": 2.0, "centre_eV": null, "lower_mark_eV": null, "upper_mark_eV": -1.3}, "Se 4p": {"electrons_per_atom": 4.4, "centre_eV": -3.04, "lower_mark_eV": -5.4, "upper_mark_eV": -1.2}}, "shares_within_0.3_eV_of_the_valence_band_top_percent": {"Se 4p": 68, "Ti 3d": 13, "Ge 4p": 9, "Ge 4s": 8, "the rest": 2}, "shares_within_0.3_eV_of_the_conduction_band_bottom_percent": {"Ti 3d": 78, "Se 4p": 15, "Ge 4p": 2, "Ge 4s": 1, "the rest": 4}, "shares_of_the_highest_filled_state_percent": {"Se 4p": 70, "Ge 4s": 11, "Ge 4p": 10, "Ti 3d": 7, "the rest": 2}, "shares_of_the_lowest_empty_state_percent": {"Ti 3d": 83, "Se 4p": 11, "Ge 4p": 1, "the rest": 5}}, "ground_state": {"method": "r²SCAN+rVV10", "program": "our DFT code", "energy_above_hull_meV_per_atom": 10, "magnetic_order": "none"}, "notes_on_the_results": {"notes": ["Part of Ge 4p lies far down, among the s bands, which pull its lower mark down to −12.9 eV, and can pull its centre too, which comes out at −4.18 eV, so neither is given as a value.", "Part of Ti 3d lies far down, among the s bands, which pull its lower mark down to −7.2 eV, so that isn't given as a value.", "The remaining notes are on the crystal's structure and ground state.", "In r²SCAN+rVV10, a gap as narrow as this crystal's is often half the real one, or less."]}, "run_times": {"this_property": ["Our DFT code, r²SCAN+rVV10 single point with density of states (20 atoms, 72 k-points, 360-point k-mesh for the density of states): 61 s on 16 vCPUs (AMD EPYC)."]}}